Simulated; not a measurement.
{"formula": "FeMo2Te4", "space_group": "P1", "property": "magnetic moments under pressure", "method": {"name": "r²SCAN+rVV10, from cells of slightly less and more volume with the shape and atoms relaxed, at 0 K", "program": "dft", "known_error": "In our tests of r²SCAN on three strongly magnetic metals, the net moment's fall with pressure was within 12% of the measured one in two of them, but three times too small in YFe₂, and in 29 crystals whose d ln m/d ln V was 1 or more, another meta-GGA found no magnetic order in half, and typically differed by a factor of two in the rest."}, "notes": ["The values leave out spin–orbit coupling.", "The remaining notes are on the crystal's structure and ground state.", "r²SCAN+rVV10 can give a metal moments that are too large, or that the real one lacks, and can choose the wrong order.", "r²SCAN puts the magnetic metals Cr, Fe and Co too low in energy beside many of their compounds, so this crystal's energy above the hull may be too high."], "caution": "The crystal's structure or ground state is in some doubt; see the notes after the results.", "values": {"log_moment_slope_with_log_volume": 0.6, "hydrostatic_bulk_modulus_GPa": 41.0}, "structure": {"cell": {"a": 6.984, "b": 7.107, "c": 7.089, "alpha": 93.43, "beta": 93.23, "gamma": 94.93}, "sites": [["Fe", "1a", 0, 0, 0], ["Fe", "1a", 0.1313, 0.6833, 0.1706], ["Mo", "1a", 0.0852, 0.4893, 0.8265], ["Mo", "1a", 0.2969, 0.8231, 0.8721], ["Mo", "1a", 0.7921, 0.6556, 0.9585], ["Mo", "1a", 0.9586, 0.786, 0.6615], ["Te", "1a", 0.1704, 0.1245, 0.695], ["Te", "1a", 0.2797, 0.6218, 0.5264], ["Te", "1a", 0.3224, 0.0192, 0.2081], ["Te", "1a", 0.4217, 0.5052, 0.0409], ["Te", "1a", 0.6677, 0.9757, 0.7956], ["Te", "1a", 0.7399, 0.4441, 0.6206], ["Te", "1a", 0.8269, 0.8594, 0.2918], ["Te", "1a", 0.9202, 0.3569, 0.1475]], "relaxed_in": "r²SCAN+rVV10", "starting_structure": "a guess, made by putting other elements into another crystal's structure, and relaxing or resizing it with learned potentials"}, "ground_state": {"method": "r²SCAN+rVV10", "program": "dft", "energy_above_hull_meV_per_atom": 64, "magnetic_order": "ferrimagnetic", "kind_of_order_is_decided_in_this_method": false}, "notes_on_the_results": {"notes": ["With 2% less and more volume (steps of 0.02 in ln V), and the shape and atoms relaxed, in the same magnetic order, the pressure changes by +0.87 and −0.77 GPa, which is a bulk modulus of 41.0 GPa. Each 1% of volume changes a by 0.31%, b by 0.36% and c by 0.32%, and the angles too.", "The integral of the spin density's size, which is 0.50 μB per atom, changes by −1.26% when squeezed and by +1.16% when stretched, so d ln m/d ln V is 0.60. The net moment changes by −0.001 and 0.000 μB per formula unit.", "The remaining notes are on the crystal's structure and ground state.", "The ground state's bands, in r²SCAN+rVV10, touch or overlap only slightly, and that functional can close a real gap.", "Spin–orbit coupling takes the ground state's density of states at the Fermi level from 0.15 to 0.26 per eV per atom."]}, "run_times": {"this_property": ["r²SCAN+rVV10 relaxation in a fixed cell, 9 runs (14 atoms, 280 k-points, spin-polarised): from 3.5 min (3 steps) to 4.9 min (5 steps) on 16 vCPUs, summing to 39 min."]}}